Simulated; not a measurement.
{"formula": "Cs2Mg(SeO3)2", "space_group": "R-3m", "property": "effective masses", "method": {"name": "r²SCAN without spin–orbit coupling or phonons, as the bare bands' conductivity masses, averaged over each edge's carriers at 300 K", "program": "The DFT code and BoltzTraP2 26.3.1", "known_error": "We have no test on bands as narrow as its holes', whose masses depend strongly on the functional, and whose real carriers often hop as small polarons, while in our tests the electrons' masses of 12 semiconductors were 8% off HSE06's."}, "notes": ["A carrier's mass is the harmonic mean over directions.", "The distance to the next band is the least at one k-point, among the states within 0.1 eV of the edge.", "Coordinates of k are in the reciprocal axes of the conventional cell.", "The remaining notes are on the crystal's structure and ground state.", "The gap in r²SCAN is typically 20 to 30% too narrow, by our tests."], "structure": {"cell": {"a": 5.641, "c": 21.079}, "sites": [["Cs", "6c", 0, 0, 0.2006], ["Mg", "3a", 0, 0, 0], ["Se", "6c", 0, 0, 0.363], ["O", "18h", 0.1587, 0.8413, 0.6033]], "relaxed_in": "r²SCAN", "starting_structure": "a calculated one, made by putting other elements into a structure from the Materials Project or the Crystallography Open Database and relaxing it with the learned potential PET-OMat"}, "values": {"electron_mass_mₑ": 2.6, "electron_masses_by_direction_mₑ": {"in the ab plane": 2.1, "along c": 5.4}, "electron_density_of_states_mass_mₑ": 10, "effective_density_of_conduction_states_at_300_K_per_cm3": 8.2e+20, "conduction_bottom_at": "near k = (0.29, 0.29, 0)", "distance_to_the_next_conduction_band_eV": 0.21, "hole_mass_mₑ": 8.5, "hole_masses_by_direction_mₑ": {"in the ab plane": 10, "along c": 6.5}, "hole_density_of_states_mass_mₑ": 24, "effective_density_of_valence_states_at_300_K_per_cm3": 3e+21, "valence_top_at": "zone-boundary point k = (0, 0.5, 1)", "distance_to_the_next_valence_band_eV": 0.0}, "ground_state": {"method": "r²SCAN", "program": "dft", "energy_above_hull_meV_per_atom": 0, "magnetic_order": "none"}, "run_times": {"this_property": ["r²SCAN single point with band energies, 2 runs (11 atoms, 4×4×4 k-mesh): 7 s (bands at 2 k-points) and 13 s (bands at 40 k-points) on 4 vCPUs (Intel Xeon).", "r²SCAN single point with band energies, 4 runs (11 atoms, 4×4×4 k-mesh): from 7 s (bands at 264 k-points) to 12 s (bands at 320 k-points) on 16 vCPUs, summing to 41 s.", "BoltzTraP2, band interpolation and Boltzmann transport (11 atoms, 6 bands, 527 irreducible k-points): 8 s on 4 vCPUs (AMD EPYC).", "Together these used 13 vCPU-minutes."]}}